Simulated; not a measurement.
{"formula": "Ga2SnSb", "space_group": "I-42d", "property": "relaxed structure and formation energy", "method": {"name": "r²SCAN+rVV10", "program": "dft"}, "notes": ["A learned potential took the relaxation's first steps, and DFT finished it. No distortion of lower symmetry was looked for, except any that an order of spins or orbitals brings, so the crystal may be unstable against one.", "The values with spin–orbit coupling rest on a further run, with no atom moved. All the others leave it out.", "The hull is built from a list of measured and predicted phases of these elements, in the same method. Most of those were relaxed by a learned potential and then loosely by DFT, which in a few left the potential's cell as it was.", "The states at the Fermi level are averaged over about 0.1 eV.", "Our list of phases has no other structure of this formula, so none was compared."], "values": {"formation_energy_eV_per_atom": -0.003, "energy_above_hull_meV_per_atom": 100, "cohesive_energy_eV_per_atom": 3.08, "band_gap_eV": 0.0, "states_at_fermi_level_per_eV_per_atom": 0.52, "unenhanced_sommerfeld_coefficient_mJ_per_K2_per_mol_of_atoms": 1.22, "density_g_per_cm3": 5.52, "volume_Å3_per_atom": 28.59, "magnetic_order": "none", "formation_energy_with_spin_orbit_eV_per_atom": -0.009, "band_gap_with_spin_orbit_eV": 0.0, "states_at_fermi_level_with_spin_orbit_per_eV_per_atom": 0.48, "dimensions_of_bonding": 3, "is_polar": false, "nearest_neighbours_Å": {"Ga–Sb": 2.65, "Ga–Sn": 2.65}, "neighbours": {"Ga": "2 Sn at 2.65 Å and 2 Sb at 2.65 Å", "Sn": "4 Ga at 2.65 Å [tetrahedron]", "Sb": "4 Ga at 2.65 Å [tetrahedron]"}, "lowest_mixture_of_other_formulas": [{"formula": "GaSb", "space_group": "F-43m", "share_of_atoms": 0.5, "formation_energy_eV_per_atom": -0.206, "structure_is_from": "the Materials Project"}, {"formula": "Ga", "share_of_atoms": 0.25}, {"formula": "Sn", "share_of_atoms": 0.25}], "energy_above_that_mixture_meV_per_atom": 100}, "structure": {"cell": {"a": 6.171, "c": 12.012}, "sites": [["Ga", "8d", 0.2495, 0.25, 0.125], ["Sn", "4a", 0, 0, 0], ["Sb", "4b", 0, 0, 0.5]], "relaxed_in": "r²SCAN+rVV10", "before_relaxation": {"source": "a calculated one from the Alexandria database", "space_group": "I-42d", "cell": {"a": 6.282, "c": 12.228}, "sites": [["Ga", "8d", 0.25, 0.25, 0.125], ["Sn", "4a", 0, 0, 0], ["Sb", "4b", 0, 0, 0.5]]}}, "notes_on_the_results": {"notes": ["The formation energy is relative to α-Ga, grey Sn and rhombohedral Sb.", "No lower state came from starting with parallel or opposed spins."], "on_the_method": {"known_error": "On compounds with a large volume per atom in our tests, it missed measured formation enthalpies by 0.06 eV per atom and volumes by 1.7% on average. Its competing phases and elements may have used any of our builds. Put on one zero, their energies agreed within 0.13 meV per atom in nine of ten, but about one magnetic run in fifty ended in another state."}}, "run_times": {"relaxation_and_ground_state": ["The learned potential PET-MAD, first guess at the structure, which DFT may not use (8 atoms): 12 s on 4 vCPUs (AMD EPYC).", "r²SCAN+rVV10 single point, 7 runs (8 atoms): from 9 s (147 k-points, light settings) to 16 s (147 k-points, spin-polarised, light settings) on 4 vCPUs (AMD EPYC), summing to 86 s.", "r²SCAN+rVV10 single point, 3 runs (16 atoms, 64 k-points, spin-polarised, light settings): 11 to 15 s each on 16 vCPUs (AMD EPYC), summing to 40 s.", "r²SCAN+rVV10 relaxation (8 atoms, 200 k-points, 5 steps): 11 s on 16 vCPUs (AMD EPYC).", "r²SCAN+rVV10 single point with band energies (8 atoms, 200 k-points, bands at 112 k-points): 10 s on 16 vCPUs (AMD EPYC).", "r²SCAN+rVV10 single point with density of states (8 atoms, 75 k-points, 600-point k-mesh for the density of states): 25 s on 4 vCPUs (Intel Xeon).", "r²SCAN+rVV10+SOC single point with density of states (8 atoms, 75 k-points, 600-point k-mesh for the density of states): 18 s on 16 vCPUs (AMD EPYC).", "Together these used 29 vCPU-minutes."]}}